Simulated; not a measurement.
{"formula": "K4P2O6·4H2O", "space_group": "Cc", "property": "elastic stiffness", "method": {"name": "r²SCAN, from the stresses under strains of about 1% with the atoms relaxed, at 0 K", "program": "dft", "known_error": "In our tests of r²SCAN on semiconductors and insulators without moments, the bulk modulus was typically 6% from the measured one (167 crystals), and the shear modulus 4%, mostly too high (57)."}, "notes": ["The constants are the independent ones, in Voigt's notation, with x along a and y in the plane of a and b.", "The first three moduli are a polycrystal's, as Hill's means of Reuss's and Voigt's bounds, and they give the sound speeds and the Debye temperature. The hydrostatic bulk modulus is a single crystal's, in the limit of zero pressure. The minimum conductivity is Cahill's estimate of what vibrations alone would carry in the same solid fully disordered, at high temperature, and isn't the crystal's.", "An elastically stable crystal can still have unstable vibrations.", "The remaining notes are on the crystal's structure and ground state.", "The gap in r²SCAN is typically 20 to 30% too narrow, by our tests."], "structure": {"cell": {"a": 8.094, "b": 12.28, "c": 11.721, "beta": 92.13}, "sites": [["K", "4a", 0, 0.0326, 0], ["K", "4a", 0.0088, 0.3752, 0.0642], ["K", "4a", 0.2375, 0.387, 0.7418], ["K", "4a", 0.3688, 0.1938, 0.0368], ["H", "4a", 0.0543, 0.4633, 0.4099], ["H", "4a", 0.1242, 0.1734, 0.8315], ["H", "4a", 0.1442, 0.1961, 0.5091], ["H", "4a", 0.1813, 0.1608, 0.6365], ["H", "4a", 0.196, 0.3801, 0.3917], ["H", "4a", 0.3045, 0.3535, 0.219], ["H", "4a", 0.4577, 0.4213, 0.1933], ["H", "4a", 0.4697, 0.2583, 0.3596], ["P", "4a", 0.1419, 0.1703, 0.2897], ["P", "4a", 0.2857, 0.0194, 0.2854], ["O", "4a", 0.0162, 0.1592, 0.3838], ["O", "4a", 0.0637, 0.182, 0.1699], ["O", "4a", 0.0874, 0.2316, 0.8831], ["O", "4a", 0.1593, 0.0676, 0.7408], ["O", "4a", 0.1729, 0.4507, 0.4276], ["O", "4a", 0.1922, 0.2215, 0.5824], ["O", "4a", 0.2651, 0.2638, 0.3185], ["O", "4a", 0.3444, 0.0089, 0.9079], ["O", "4a", 0.3446, 0.4072, 0.1628], ["O", "4a", 0.4248, 0.0369, 0.2037]], "relaxed_in": "r²SCAN", "starting_structure": "a measured one from the Crystallography Open Database"}, "values": {"bulk_modulus_GPa": 34.0, "shear_modulus_GPa": 13.4, "young_modulus_GPa": 35.6, "poisson_ratio": 0.33, "elastically_stable": true, "elastic_constants_GPa": {"C11": 58.5, "C12": 24.8, "C13": 19.4, "C22": 46.4, "C23": 31.4, "C33": 51.3, "C44": 21.3, "C55": 10.5, "C66": 14.2, "C15": 5.5, "C25": 2.2, "C35": -1.5, "C46": -3.5}, "density_g_per_cm3": 2.2, "hydrostatic_bulk_modulus_GPa": 33.8, "bulk_modulus_bounds_GPa": [33.8, 34.2], "shear_modulus_bounds_GPa": [12.3, 14.6], "universal_anisotropy_index": 0.93, "bulk_over_shear_modulus": 2.53, "young_moduli_along_x_y_z_GPa": [42.9, 23.7, 28.8], "linear_compressibilities_along_x_y_z_per_TPa": [10.3, 10.1, 9.24], "longitudinal_sound_speed_km_per_s": 4.85, "transverse_sound_speed_km_per_s": 2.47, "mean_sound_speed_km_per_s": 2.77, "debye_temperature_K": 359, "minimum_lattice_thermal_conductivity_W_per_m_K": 1.0}, "ground_state": {"method": "r²SCAN", "program": "dft", "energy_above_hull_meV_per_atom": 37, "magnetic_order": "none"}, "run_times": {"this_property": ["r²SCAN relaxation in a fixed cell for the elastic constants, 9 runs (48 atoms, 45 k-points): from 40 s (4 steps) to 88 s (7 steps) on 16 vCPUs (AMD EPYC), summing to 10 min."]}}